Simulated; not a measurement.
{"formula": "MoPdPt", "space_group": "Pmmn", "property": "orbital make-up of the electronic states", "method": {"name": "r²SCAN, with Löwdin's projections of the states", "program": "our DFT code", "known_error": "In our tests on 61 crystals, our DFT code and VASP agreed within 0.05 eV on a centre and 1 point on a share nine times in ten, but another choice of orbitals often changes a share by 10 to 60% of itself, and typically moves a centre by 0.1 eV, or by 0.3 for an early metal's d and 0.7 for a metal's p."}, "notes": ["Our DFT code projects the states on free atoms' orbitals, made orthogonal by Löwdin's method, and our own script averages over energy, so counts and shares are approximate.", "A shell's centre is the mean energy of the middle 80% of its filled states, over all its element's atoms, and its marks are the means around their 10% and 90% points. Its count includes its share of the bonds, so a formally empty shell has one too.", "Energies are from the Fermi level, and states are counted down to −12 eV, or −17 for Mo 4d. A shell may have gaps between its marks, so its centre is a mean and needn't be a level. Weight in a distant band can pull a mark far out, and the centre too.", "Densities of states are of both spins, and are converged to about 5%, except beside narrow peaks and in dips. Those at the Fermi level are averaged over about 0.1 eV, so beside a steep edge they take in its tail.", "The rest of the states lies in shells that aren't named, such as most elements' outer s, or in no orbital, as between the atoms. Most metals' empty p shells aren't projected on, so their neighbours' counts and shares take in part of that weight.", "These states are calculated without spin–orbit coupling, which would split Pt 5d."], "structure": {"origin_choice": 2, "cell": {"a": 2.755, "b": 3.945, "c": 8.263}, "sites": [["Mo", "2a", 0.25, 0.25, 0.2486], ["Pd", "2a", 0.25, 0.25, 0.5815], ["Pt", "2a", 0.25, 0.25, 0.9099]], "relaxed_in": "r²SCAN", "starting_structure": "a calculated one from the Open Quantum Materials Database"}, "values": {"filled_shells": {"Mo 4d": {"electrons_per_atom": 5.1, "centre_eV": -2.93, "lower_mark_eV": -6.0, "upper_mark_eV": -0.5}, "Pd 4d": {"electrons_per_atom": 9.2, "centre_eV": -3.55, "lower_mark_eV": -5.5, "upper_mark_eV": -1.5}, "Pt 5d": {"electrons_per_atom": 8.8, "centre_eV": -4.15, "lower_mark_eV": -6.4, "upper_mark_eV": -1.6}}, "states_at_the_fermi_level_per_eV_per_atom": 0.66, "mean_states_per_eV_per_atom_in_ranges_from_the_fermi_level": {"−1.5 to 0 eV": 0.74, "−0.3 to 0 eV": 0.64, "0 to 0.3 eV": 0.61, "0 to 1.5 eV": 0.91}, "shares_at_the_fermi_level_percent": {"Mo 4d": 54, "Pt 5d": 18, "Pd 4d": 18, "the rest": 10}, "states_at_the_fermi_level_per_eV_per_atom_of_its_element": {"Mo 4d": 1.08, "Pd 4d": 0.35, "Pt 5d": 0.35}}, "ground_state": {"method": "r²SCAN", "program": "our DFT code", "energy_above_hull_meV_per_atom": 14, "magnetic_order": "none"}, "notes_on_the_results": {"notes": ["Within 1.5 eV of the Fermi level the density of states, per eV and atom and averaged over about 0.1 eV, is highest (1.30) at +1.45 eV. Within 1.5 eV of the Fermi level it is lowest (0.46) at +0.45 eV.", "The remaining notes are on the crystal's structure and ground state.", "The crystal lies 14 meV per atom above another structure of this formula, one from OQMD in space group Imm2."]}, "run_times": {"this_property": ["Our DFT code, r²SCAN single point with density of states (6 atoms, 585 k-points, 3,264-point k-mesh for the density of states): 12 s on 16 vCPUs (AMD EPYC)."]}}